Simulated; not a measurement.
{"formula": "Mg7Zn3", "space_group": "P6_3mc", "property": "plasma frequency and Fermi velocity", "method": {"name": "r²SCAN", "program": "The DFT code and BoltzTraP2 26.3.1", "known_error": "In our tests on 28 metals, its plasma frequencies missed the measured ones by 13% in the median and were mostly too high, most of all in the magnets Fe and FeSn, at 1.7 and 2.6 times the measured."}, "notes": ["BoltzTraP2 interpolated the bands from 728 irreducible k-points. The sums over the Fermi surface are at 300 K, without spin–orbit coupling. The plasma frequency is Drude's, unscreened. All electrons are taken to have one mean free path λ, which isn't calculated. Correlations that make electrons heavier are left out."], "structure": {"cell": {"a": 8.286, "c": 6.781}, "sites": [["Mg", "2b", "1/3", "2/3", 0], ["Mg", "6c", 0.1244, 0.8756, 0.0575], ["Mg", "6c", 0.4632, 0.5368, 0.3513], ["Zn", "6c", 0.2209, 0.7791, 0.6741]], "relaxed_in": "r²SCAN", "starting_structure": "a calculated one from the Alexandria database"}, "values": {"plasma_frequency_eV": 4.46, "rms_fermi_velocity_1e5_m_per_s": 6.74, "resistivity_times_mean_free_path_1e-16_ohm_m2": 17.8, "lowest_plasma_frequency_eV": 4.31, "highest_plasma_frequency_eV": 4.75, "resistivity_times_mean_free_path_along_best_axis_1e-16_ohm_m2": 15.7, "resistivity_times_mean_free_path_along_worst_axis_1e-16_ohm_m2": 19.1}, "ground_state": {"method": "r²SCAN", "program": "dft", "energy_above_hull_meV_per_atom": 43, "magnetic_order": "none"}, "notes_on_the_results": {"notes": ["The plasma frequency is 4.31 eV in the ab plane and 4.75 along c, with a root mean square of 4.46. On their own k-mesh, these sums have 0.34 states per eV and atom at the Fermi level.", "The resistivity times λ is 19.1 × 10⁻¹⁶ Ω m² in the ab plane and 15.7 along c, with a harmonic mean of 17.8."]}, "run_times": {"this_property": ["r²SCAN single point with band energies, 9 runs (20 atoms, 150 k-points): from 24 s (bands at 28 k-points) to 2.1 min (bands at 728 k-points) on 16 vCPUs (Intel Xeon), summing to 9.2 min.", "BoltzTraP2, band interpolation and Boltzmann transport, 5 runs (20 atoms): from 7 s (8 bands, 28 irreducible k-points) to 13 s (8 bands, 728 irreducible k-points) on 4 vCPUs (AMD EPYC), summing to 47 s.", "Together these used 2.5 vCPU-hours."]}}